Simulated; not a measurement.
{"property": "core-level binding energies and their shifts (XPS)", "surface": "Ge(100)-(2×1), with one SH and one H on each dimer, and every SH on the same side of the row", "species": "What this step leaves on the surface.", "step": "First ligand exchange, on Ge(100)-(2×1), with one SH and one H on each dimer, and every SH on the same side of the row: ZnEt₂ binds at S–H and loses Et as C₂H₆", "equation": "S–H* + ZnEt₂ → S–ZnEt* + C₂H₆", "notation": "A star marks what is bound to the surface. Et is ethyl.", "molecules": ["ZnEt₂, diethylzinc (DEZ)", "C₂H₆, ethane"], "structure_from": "r²SCAN+rVV10 in our DFT code relaxed it, after a search with a learned potential. In that functional the step's energy is -1.96 eV, where a negative one is downhill. That doesn't show that the step occurs, and the product may have lower forms.", "series": ["Core levels after a step on several surfaces: ZnEt₂ binds at X–H and loses Et as C₂H₆, changing the surface"], "slab": "The slab was cut from the bulk crystal, with 7 atomic layers and an H-capped back. The lowest 2 layers and their H are held. The best arrangements from annealing with the learned potential PET-MAD-S were at most 0.01 eV lower in DFT. Here its cell has 56 Ge, 4 S, 28 H, Zn and 2 C in all, on 1.28 nm², which makes 0.78 of the added species per nm².", "definition": "A binding energy is the energy that takes one electron out of that atom's core shell, with the other electrons relaxed and the nuclei held, as in the main line of an X-ray photoelectron spectrum (XPS). It counts from the clean face's vacuum level, with the substrate's own lines held where they are on the clean face, as spectra are aligned in practice. A measured spectrum counts from the sample's Fermi level, and so lies several eV lower, so it's the distances between the lines here, the substrate's included, that compare with one. A shift is this line less the other, so that a positive one is a higher binding energy. Its initial-state part is the change in the depth of the shell's Kohn–Sham level without a hole, and its final-state part is the rest, which is negative where the hole is better screened. Satellites, multiplets and vibrations are left out.", "method": "Plane-wave PAW DFT in VASP 6.6.1, in r²SCAN, HSE06 and PBEsol, all on that one structure, with a cutoff of 450 eV, real-space projectors, Gaussian smearing of 0.05 eV, a shifted 2×2 mesh, and the Coulomb kernel cut off across the vacuum. The PAW files are Ge_d, S_GW, H, Zn and C. Each energy is the difference of two self-consistent total energies, with and without the hole (ΔSCF). The hole is spherical and has no spin, and the rest of the core is frozen. The runs have no spin. The electron leaves the slab. Our own classical correction turns the thin slab, with a hole in every cell, into a thick solid with one hole. It treats the hole as a charge in a layered dielectric (after Komsa and Pasquarello, Phys. Rev. Lett. 110, 095505, 2013), whose permittivity is the slab's own answer to a field in r²SCAN. With a hole the bands' fillings are held, with few or no empty bands, so VASP's warnings of too few bands and of their order are expected. The energy is minimised until a step gains under 3 meV, or for at most 16 steps (twice, if those still gain over 30), in PBEsol from the ground state's orbitals, and then in each other functional from the last one's. That aims at the state which grows out of the ground state, though where the hole pulls an empty level down, electrons can drift into it. Ge's 3d shell is in the valence, so a hole in its 3p shell stands in for one in 3d. HSE06 took one point of that mesh, plus r²SCAN's change from there to the whole mesh. Charges are Bader's, from critic2, and count the hole's own. They're only a rough guide to a shift, since a hole makes its atom's basin swell, and the border between two atoms of one element moves easily. So a species' gain of Bader electrons overstates what the hole draws from the slab, most of all where its atom is bonded to the surface. A bond here is a distance within about 0.4 Å of the sum of two covalent radii.", "scale": "The calculation gives only differences, so each functional is made to match one measured line of each element, which no shift depends on: Zn 2p3/2 at 1021.8 eV from the Fermi level in zinc (as given by the X-Ray Data Booklet), with HSE06 made to match r²SCAN on ZnMe2 gas instead; C 1s at 290.84 eV in CH4 gas (as given by Wang and Chong, 2025); S 2p3/2 at 170.2 eV in H2S gas (as given by Jolly, 1980); Ge 3d5/2 at 36.85 eV in GeH4 gas (our estimate from the unresolved doublet's 36.9 eV in Perry and Jolly, 1973, on a later calibration). ", "known_errors": "Our lab check was on bare and ended faces of Si, Ge, diamond and SiC, small organic molecules on Si and Ge, and bare III–V faces. r²SCAN missed 31 measured shifts between two lines of one element in one sample by 0.12 eV on average, or 25% of their mean size (HSE06 by 0.12 eV and PBEsol by 0.14 eV), and by 0.6 at most, and had the right sign in 24 of the 25 of 0.2 eV or more. It missed 6 distances between lines of unlike elements by 0.17 eV on average, or 0.06% (HSE06 by 0.16 eV and PBEsol by 0.24 eV), and by 0.3 at most. In a change of those from one species or surface to another it missed by 0.23 eV, or 25% of the changes' mean size. That met our own marks. It had no case like this one, with such a species on this sort of substrate, so these values' errors may be larger. The scale of Zn is set in a metallic crystal, and carries over to other materials less well. On such scales r²SCAN's binding energies of gases were off from measurements by -0.1 to +0.1 eV for Sn, -1.2 to -0.3 eV for Ti, -1.1 to -0.3 eV for Cr, +0.3 to +0.4 eV for Fe and +0.2 to +0.9 eV for Co (at most 0.3%), and no other element was tested. A distance between such a line and another element's has that error too, and shifts between like compounds should be surer. On the molecules by which we chose the PAW files, r²SCAN's shifts differed on average from those of all-electron PySCF, whose whole core relaxes, by 0.14 eV for Zn (6%; 3 molecules; 0.29 eV in the final-state part alone), 0.05 eV for C (1%; 10 molecules; 0.03 eV in the final-state part alone), 0.29 eV for S (6%; 6 molecules; 0.05 eV in the final-state part alone) and 0.04 eV for Ge (1%; 5 molecules; 0.10 eV in the final-state part alone). In tests on a few insulators and semiconductors, a line moved by 0.03 eV on average and 0.16 at most with the holes twice as far apart, at the same coverage (21 holes, in PBEsol); by 0.03 eV on average and 0.10 at most with a thicker slab (9 holes, in PBEsol); by 0.01 eV on average and 0.08 at most with a finer k-mesh (15 holes, in PBEsol); by 0.03 eV on average and 0.13 at most with a cutoff of 600 eV and exact projectors (9 holes, in r²SCAN). No shift of a surface species from a free molecule was checked against measurements, and such a one also has the error of the face's vacuum level. The lines are for this coverage, and include the field of the species in the other cells. In three PBEsol tests outside metals, a quarter of the coverage moved a line by 0.14 to 0.37 eV, or 14 to 27% of the species' change to the vacuum level. A line also depends on its structure: bonds 0.02 Å shorter moved one molecule's Hf 4f by 0.22 eV.", "substrate": {"about": "Its own lines are of a hole on one atom near the clean slab's middle, which is only 6 Å under its outermost atoms, moved by their initial-state shifts to the mean of that element's atoms there.", "binding_energy_eV": {"Ge 3d5/2": {"r²SCAN": 34.16, "HSE06": 34.25, "PBEsol": 34.18}}, "standard_deviation_of_those_atoms'_levels_in_r²SCAN_eV": {"Ge": 0.11}, "electronic_permittivity_in_the_slab's_middle_in_r²SCAN": 14.0, "change_of_the_vacuum_level_from_the_clean_face's_in_r²SCAN_eV": -0.18}, "lines": [{"line": "Zn 2p3/2", "atom": "Zn1", "which_is": "Zn in C2H5Zn, bonded to C, and to 2 S of the surface", "atoms_like_it_with_itself": 1, "bond_lengths_ang": {"C": [1.95], "surface S": [2.23, 2.62]}, "height_over_the_clean_face's_outermost_heavy_atom_ang": 0.7, "binding_energy_eV": {"r²SCAN": 1026.92, "HSE06": 1026.94, "PBEsol": 1026.8}, "shifts": [{"from": "free ZnEt2's Zn bonded to 2 C", "eV": {"r²SCAN": -1.5, "HSE06": -1.47, "PBEsol": -1.57}, "initial-state_part_in_r²SCAN_eV": 0.38, "final-state_part_in_r²SCAN_eV": -1.88}], "in_r²SCAN": {"bader_charge_without_and_with_the_hole_e": [0.81, 1.3], "species'_gain_of_bader_electrons_with_the_hole": 0.35, "correction_for_the_hole's_images_already_included_eV": 2.74}}, {"line": "C 1s", "atom": "C2", "which_is": "C in C2H5Zn, bonded to 2 H, C and Zn", "atoms_like_it_with_itself": 1, "bond_lengths_ang": {"H": [1.1, 1.1], "C": [1.53], "Zn": [1.95]}, "height_over_the_clean_face's_outermost_heavy_atom_ang": 1.7, "binding_energy_eV": {"r²SCAN": 288.41, "HSE06": 288.39, "PBEsol": 288.54}, "shifts": [{"from": "free ZnEt2's C bonded to 2 H, C and Zn", "eV": {"r²SCAN": -1.05, "HSE06": -1.08, "PBEsol": -1.08}, "initial-state_part_in_r²SCAN_eV": 0.47, "final-state_part_in_r²SCAN_eV": -1.52}], "in_r²SCAN": {"bader_charge_without_and_with_the_hole_e": [-0.25, -1.12], "species'_gain_of_bader_electrons_with_the_hole": 0.25, "correction_for_the_hole's_images_already_included_eV": 3.0}}, {"line": "C 1s", "atom": "C3", "which_is": "C in C2H5Zn, bonded to 3 H and C", "atoms_like_it_with_itself": 1, "bond_lengths_ang": {"H": [1.09, 1.09, 1.09], "C": [1.53]}, "height_over_the_clean_face's_outermost_heavy_atom_ang": 2.1, "binding_energy_eV": {"r²SCAN": 289.35, "HSE06": 289.34, "PBEsol": 289.35}, "shifts": [{"from": "free ZnEt2's C bonded to 3 H and C", "eV": {"r²SCAN": -1.02, "HSE06": -1.04, "PBEsol": -1.05}, "initial-state_part_in_r²SCAN_eV": 0.35, "final-state_part_in_r²SCAN_eV": -1.37}], "in_r²SCAN": {"bader_charge_without_and_with_the_hole_e": [0.1, -1.06], "species'_gain_of_bader_electrons_with_the_hole": 0.15, "correction_for_the_hole's_images_already_included_eV": 3.1}}, {"line": "S 2p3/2", "atom": "S4", "which_is": "surface S bonded to H and Ge, and to Zn of the species", "atoms_like_it_with_itself": 1, "bond_lengths_ang": {"H": [1.35], "Ge": [2.29], "species Zn": [2.62]}, "height_over_the_clean_face's_outermost_heavy_atom_ang": -0.2, "binding_energy_eV": {"r²SCAN": 167.65, "HSE06": 167.67, "PBEsol": 167.61}, "in_r²SCAN": {"bader_charge_without_and_with_the_hole_e": [-0.37, -0.3], "correction_for_the_hole's_images_already_included_eV": 2.59}}, {"line": "S 2p3/2", "atom": "S5", "which_is": "surface S bonded to Ge, and to Zn of the species", "atoms_like_it_with_itself": 1, "bond_lengths_ang": {"Ge": [2.21], "species Zn": [2.23]}, "height_over_the_clean_face's_outermost_heavy_atom_ang": -0.1, "binding_energy_eV": {"r²SCAN": 166.03, "HSE06": 166.02, "PBEsol": 166.12}, "in_r²SCAN": {"bader_charge_without_and_with_the_hole_e": [-0.84, -0.52], "correction_for_the_hole's_images_already_included_eV": 2.59}}], "agreement_of_the_functionals": {"shifts_whose_sign_they_agree_on": 3, "shifts_whose_sign_they_disagree_on": 0, "their_mean_span": "0.05 eV, or 5% of the shifts' mean size"}, "clean_face's_top_atoms'_binding_energies_in_r²SCAN_eV": ["S bonded to H and Ge, 0.1 Å deep: 167.14"], "structure": {"about": "In Å, with z along the outward normal. The atoms with lines are numbered, and the rest of the species and the slab's nearest atoms follow.", "cell_ang": [[11.313, 0.0, 0.0], [0.0, 11.313, 0.0], [0.0, 0.0, 25.0]], "atoms": ["Zn1 0.00 0.00 0.00", "C2 0.58 -1.55 1.03", "C3 -0.52 -2.53 1.44", "S4 -2.42 -0.46 -0.87", "S5 0.34 2.07 -0.75", "H -0.12 -3.35 2.05", "H -1.30 -2.05 2.03", "H -1.00 -2.99 0.58", "H 1.35 -2.06 0.45", "H 1.09 -1.15 1.91", "H -2.72 -1.64 -0.28", "Ge 0.94 1.48 -2.79", "Ge -1.85 -1.34 -2.90", "H 0.27 -3.49 -1.36", "H 2.44 3.96 -0.50", "H 3.09 -0.67 -1.36", "Ge -0.08 -3.13 -2.81"]}, "run_times": ["the ground state of a slab in VASP, in PBEsol and then r²SCAN, with its answer to a field (91 atoms): 1,028 s on 16 vCPUs (Intel Xeon).", "the ground state of a slab in VASP, in PBEsol and then r²SCAN and then HSE06 (91 atoms): 2,377 s on 16 vCPUs (Intel Xeon).", "a core hole of a slab in VASP, in PBEsol and then r²SCAN, 5 runs (91 atoms): 539 to 701 s each on 16 vCPUs (AMD EPYC, Intel Xeon).", "a core hole of a slab in VASP, in PBEsol and then r²SCAN and then HSE06, 5 runs (91 atoms): 1,362 to 2,046 s each on 16 vCPUs (AMD EPYC, Intel Xeon)."]}